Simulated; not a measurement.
{"formula": "TiRhZn6", "space_group": "P-6m2", "property": "plasma frequency and Fermi velocity", "method": {"name": "r²SCAN", "program": "The DFT code and BoltzTraP2 26.3.1", "known_error": "In our tests on 28 metals, its plasma frequencies missed the measured ones by 13% in the median and were mostly too high, most of all in the magnets Fe and FeSn, at 1.7 and 2.6 times the measured."}, "notes": ["BoltzTraP2 interpolated the bands from 152 irreducible k-points. The sums over the Fermi surface are at 300 K, without spin–orbit coupling. The plasma frequency is Drude's, unscreened. All electrons are taken to have one mean free path λ, which isn't calculated. Correlations that make electrons heavier are left out."], "values": {"plasma_frequency_eV": 2.45, "rms_fermi_velocity_1e5_m_per_s": 2.95, "resistivity_times_mean_free_path_1e-16_ohm_m2": 26.6, "lowest_plasma_frequency_eV": 2.39, "highest_plasma_frequency_eV": 2.58, "resistivity_times_mean_free_path_along_best_axis_1e-16_ohm_m2": 20.1, "resistivity_times_mean_free_path_along_worst_axis_1e-16_ohm_m2": 31.7}, "structure": {"cell": {"a": 5.474, "c": 4.3}, "sites": [["Ti", "1a", 0, 0, 0], ["Rh", "1d", "1/3", "2/3", 0.5], ["Zn", "3j", 0.5027, 0.4973, 0], ["Zn", "3k", 0.8329, 0.1671, 0.5]], "relaxed_in": "r²SCAN", "starting_structure": "a calculated one from the Alexandria database"}, "ground_state": {"method": "r²SCAN", "program": "dft", "energy_above_hull_meV_per_atom": 86, "magnetic_order": "none"}, "notes_on_the_results": {"notes": ["The plasma frequency is 2.39 eV in the ab plane and 2.58 along c, with a root mean square of 2.45. On their own k-mesh, these sums have 0.37 states per eV and atom at the Fermi level.", "The resistivity times λ is 31.7 × 10⁻¹⁶ Ω m² in the ab plane and 20.1 along c, with a harmonic mean of 26.6."]}, "run_times": {"this_property": ["r²SCAN single point with band energies, 2 runs (8 atoms, 441 k-points): 27 s (bands at 72 k-points) and 40 s (bands at 152 k-points) on 4 vCPUs (Intel Xeon).", "r²SCAN single point with band energies (8 atoms, 441 k-points, bands at 320 k-points): 24 s on 16 vCPUs (Intel Xeon).", "BoltzTraP2, band interpolation and Boltzmann transport, 2 runs (8 atoms, 4 bands): 3 s (72 irreducible k-points) and 3 s (152 irreducible k-points) on 4 vCPUs (AMD EPYC).", "Together these used 11 vCPU-minutes."]}}